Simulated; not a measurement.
{"property": "migration barrier of a dopant or an impurity", "host": "ZnTe", "host_structure": "zinc-blende", "guest": "V", "defect": "interstitial V", "charge": 2, "unpaired_electrons": 3, "choice_of_charge": "A rough first look in r²SCAN tried the charges +4, +3, +2, +1 and 0, and set aside +4 and +3, for which it had no lowest form that held its carriers. This one was taken as the lowest of the rest over part of the gap. It needn't be the stable one at a given Fermi level.", "definition": "The highest point of the lowest path that was found on which the guest can travel without end in at least one direction, counted from the defect's lowest form (a form is a relaxed local minimum), at a fixed charge and spin. As for diffusion in equilibrium, the path needn't pass through that form, though a guest that starts there has to get out of it first. The guest may take a host atom's site while that atom stays beside it (within 3.3 Å for the lowest form, unless the path has a lower one, and about 4.7 Å on the way, or 0.3 Å more in the larger cell). It leaves out the energy to form the defect, and any trapping at others.", "method": "Plane-wave PAW DFT in our DFT code, on the host's r²SCAN lattice, with the supercell fixed and all atoms free. Forms were relaxed from many starts and joined by climbing-image elastic bands, in r²SCAN at 420 eV, in 64 sites with 2×2×2 k-points. The search then went on from its low forms and hops in 128 sites with one mean-value k-point. In all it took 64 relaxations and 24 bands in r²SCAN. r²SCAN's barrier is from single points on the deciding structures, at 520 eV with 2×2×2 k-points. HSE06's adds to each of those the change from r²SCAN to HSE06 in the 64-site cell, where both relaxed the forms and the bands. HSE06 had no search of its own. The number of unpaired electrons was held, and a path on which it changes could be lower. A charged cell has a uniform background, and no correction, which would nearly cancel in a barrier. There is no zero-point, thermal, spin–orbit or added dispersion term.", "known_errors": "Against measured barriers of interstitials, r²SCAN missed 13 in covalent semiconductors, mostly silicon, by 0.11 eV on average (at worst 0.75 too low); 5 of H, Li and He in TiO₂, SnO₂ and In₂O₃ by 0.42 eV on average (at worst 1.15 too low); and 10 loosely measured ones, most in nitrides, by 0.43 eV on average (at worst 1.15 too low). HSE06 did about as well. None was of a halogen or in HfO₂, ZrO₂ or Al₂O₃, and a measured barrier can include trapping or be along a harder direction. The search can miss a lower form or path. A second one, with other random starts and twice the effort, moved 3 of 97 barriers by over 0.1 eV. VASP, on the same structures, came within 0.02 eV of 18 r²SCAN barriers of closed-shell defects in hosts with a gap, on average, and 0.11 at worst.", "doubts": ["Some of these results are doubtful; see the notes after them."], "migration_barrier_eV": {"r2SCAN": 1.41, "HSE06": 1.46}, "r2SCAN_barrier_is_for_travel": "in all three dimensions", "directions": {"about": "These are r²SCAN's as relaxed, and those by extent count from form A. Directions and planes are in the conventional cell, and stand for their equivalents, which together may span more dimensions than one path does. All but the lowest had a lighter search, and so are upper bounds.", "r2SCAN_barriers_by_extent_of_travel_eV": {"in all three dimensions": 1.4}}, "path": {"about": "Structures and energies here are r²SCAN's as relaxed, before the final single points, and energies count from form A. A letter stands for all of a form's copies by symmetry, and a hop may be taken either way. Up to five of the lowest forms are listed, with those on the path. Other atoms than those named may lie well off their sites.", "forms": {"A": {"r2SCAN_energy_eV": 0.0, "is": "V between the sites. Nearest to the guest are 4 Zn at 2.84 to 2.85 Å and 6 Te at 3.01 to 3.02 Å."}, "B": {"r2SCAN_energy_eV": 0.8, "is": "V between the sites. Nearest to the guest are 4 Te at 2.70 to 2.74 Å and 6 Zn at 3.13 to 3.19 Å."}, "C": {"r2SCAN_energy_eV": 1.14, "is": "V on a site of Zn, with a displaced Zn atom 2.7 Å from it. Nearest to the guest are 4 Te at 2.69 to 2.70 Å and 1 Zn at 2.74 Å."}, "D": {"r2SCAN_energy_eV": 1.2, "is": "V on a site of Zn, with a displaced Zn atom 3.0 Å from it. Nearest to the guest are 4 Te at 2.70 to 2.75 Å and 1 Zn at 3.00 Å."}}, "hops": [{"hop": 1, "between": ["A", "B"], "largest_moves": "V by 2.6 Å", "r2SCAN_energies_along_it_eV": [0.0, 0.21, 0.99, 1.4, 1.15, 0.84, 0.83], "is_the_highest": true, "its_moments_or_occupations_change_on_the_way": true}], "a_sequence_of_hops_that_repeats": [1, 1], "at_the_highest_saddle": "Nearest to the guest are 3 Te at 2.66 to 2.71 Å and 3 Zn at 2.76 to 2.79 Å."}, "r2SCAN_as_relaxed_by_sites_in_the_supercell_eV": {"64": 1.42, "128": 1.4, "64, for the larger cell's form and saddle": 1.42}, "structures": {"about": "The cells are the host's r²SCAN ones. The atoms are those within 4.5 Å of the guest, in Å from it, as r²SCAN relaxed them. The saddle needn't lie beside the lowest form.", "space_group": "F-43m (216)", "conventional_cell_ang": [[6.114, 0.0, 0.0], [0.0, 6.114, 0.0], [0.0, 0.0, 6.114]], "supercell_ang": [[0.0, 12.227, 12.227], [12.227, 0.0, 12.227], [12.227, 12.227, 0.0]], "lowest_form": ["V 0.00 0.00 0.00", "Zn -1.64 -1.64 -1.64", "Zn 1.65 -1.64 1.64", "Zn -1.64 1.65 1.64", "Zn 1.64 1.64 -1.64", "Te 0.00 -3.01 0.00", "Te 0.00 0.00 3.01", "Te 3.02 0.00 0.00", "Te -3.02 0.00 0.00", "Te 0.00 0.00 -3.02", "Te 0.00 3.02 0.00"], "highest_saddle": ["V 0.00 0.00 0.00", "Te -0.88 -0.83 2.37", "Te -0.87 2.37 -0.83", "Te 2.42 -0.86 -0.87", "Zn 0.85 -2.53 0.72", "Zn 0.86 0.71 -2.53", "Zn -2.54 0.81 0.81", "Te 2.21 2.19 2.19", "Zn 0.74 0.74 3.85", "Zn 0.75 3.86 0.74", "Zn 3.88 0.74 0.73", "Te -3.86 -0.80 -0.80", "Te -0.80 -3.87 -0.81", "Te -0.80 -0.81 -3.87", "Zn -2.33 -2.33 -2.34"]}, "notes_on_the_results": {"doubts": ["The search reached its limit of time before it had tried every likely hop, so a lower path is likelier than usual."]}, "warnings_in_any_run_including_those_set_aside": {"cutoff_below_recommended": "The cutoff of 420 eV is below the recommended 500 eV.", "changed_orbitals": "An atom's p, d or f electrons moved to other orbitals or atoms between two SCF runs.", "neb_electronic_states": "The barrier may be based on energies from two different electronic states.", "band_order_not_read": "Two electronic states cross at the path's highest point.", "neb_end_point": "The last end point has a residual force of 0.108 eV/Å, so the barrier from this end point is underestimated."}, "run_times": ["a first look at one charge, with several r²SCAN relaxations side by side, in our DFT code (65 atoms): 3,306 s on 16 vCPUs (AMD EPYC).", "a stretch of the search, which is many r²SCAN relaxations and elastic bands, in our DFT code, 6 runs (65 to 129 atoms): 2,728 to 7,385 s each on 32 vCPUs (AMD EPYC).", "r²SCAN single point, in our DFT code, 4 runs (65 atoms): 133 to 191 s each on 16 vCPUs (AMD EPYC).", "r²SCAN single point, at the higher cutoff and on the finer mesh, in our DFT code, 2 runs (129 atoms): 528 to 544 s each on 16 vCPUs (AMD EPYC).", "relaxations in r²SCAN and then in HSE06, in our DFT code (65 atoms): 1,369 s on 16 vCPUs (AMD EPYC).", "elastic bands in r²SCAN and then in HSE06, with their ends' relaxations, in our DFT code, 2 runs (65 atoms): 2,416 to 4,822 s each on 32 vCPUs (AMD EPYC, Intel Xeon).", "HSE06 single point, in our DFT code (65 atoms): 1,114 s on 16 vCPUs (AMD EPYC)."]}